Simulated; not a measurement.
{"formula": "CaLa2Al", "space_group": "P4/mmm", "property": "relaxed structure and formation energy", "method": {"name": "r²SCAN", "program": "dft", "known_error": "On alloys and other crystals with few anions or none in our tests, it missed measured formation enthalpies by 0.05 eV per atom and volumes by 1.5% on average. Its competing phases and elements may have used any of our builds. Put on one zero, their energies agreed within 0.13 meV per atom in nine of ten, but about one magnetic run in fifty ended in another state."}, "notes": ["The hull is built from a list of measured and predicted phases of these elements, in the same method. Most of those were relaxed by a learned potential and then loosely by DFT, which in a few left the potential's cell as it was.", "The states at the Fermi level are averaged over about 0.1 eV.", "The formation energy is relative to fcc Ca, double hcp La and fcc Al.", "Our list of phases has no other structure of this formula, so none was compared."], "caution": "Some of these results are doubtful; see the notes after them.", "structure": {"cell": {"a": 3.707, "c": 10.219}, "sites": [["Ca", "1a", 0, 0, 0], ["La", "2h", 0.5, 0.5, 0.3112], ["Al", "1b", 0, 0, 0.5]], "relaxed_in": "r²SCAN", "before_relaxation": {"source": "a calculated one from the Alexandria database", "space_group": "P4/mmm", "cell": {"a": 3.782, "c": 9.536}, "sites": [["Ca", "1a", 0, 0, 0], ["La", "2h", 0.5, 0.5, 0.3056], ["Al", "1b", 0, 0, 0.5]]}}, "values": {"formation_energy_eV_per_atom": -0.16, "energy_above_hull_meV_per_atom": 93, "cohesive_energy_eV_per_atom": 3.54, "band_gap_eV": 0.0, "states_at_fermi_level_per_eV_per_atom": 0.94, "unenhanced_sommerfeld_coefficient_mJ_per_K2_per_mol_of_atoms": 2.23, "density_g_per_cm3": 4.08, "volume_Å3_per_atom": 35.12, "magnetic_order": "antiferromagnetic", "kind_of_order_is_decided_in_this_method": false, "net_moment_μB_per_formula_unit": 0.0, "dimensions_of_bonding": 3, "is_polar": false, "nearest_neighbours_Å": {"La–Al": 3.25, "Ca–Ca": 3.71}, "neighbours": {"Ca": "4 Ca at 3.71 Å and 8 La at 4.12 Å [cuboctahedron]", "La": "4 Al at 3.25 Å, 5 La (4 at 3.71 and 1 at 3.86 Å) and 4 Ca at 4.12 Å", "Al": "8 La at 3.25 Å"}, "shortest_distances_of_other_pairs_Å": {"Al–Al": 3.71}, "lowest_mixture_of_other_formulas": [{"formula": "La3Al", "space_group": "P6_3/mmc", "share_of_atoms": 0.5, "formation_energy_eV_per_atom": -0.259, "structure_is_from": "the Materials Project"}, {"formula": "CaLaAl", "space_group": "P6_3/mmc", "share_of_atoms": 0.375, "formation_energy_eV_per_atom": -0.328, "structure_is_from": "OQMD"}, {"formula": "Ca", "share_of_atoms": 0.125}], "energy_above_that_mixture_meV_per_atom": 93}, "notes_on_the_results": {"notes": ["DFT reaches this structure both by itself and after a learned potential has taken the relaxation's first steps. No distortion of lower symmetry was looked for, except any that an order of spins or orbitals brings, so the crystal may be unstable against one.", "The magnetic order is undecided, since the lowest states are too close to rank with confidence. DFT often gives a metal weak moments that the real one lacks, so this one's may not be real.", "In its magnetic order, a distortion strains the crystal by up to 0.3%, which is averaged out in the structure that is given."]}, "run_times": {"relaxation_and_ground_state": ["The learned potential PET-MAD, first guess at the structure, which DFT may not use (4 atoms): 11 s on 4 vCPUs (Intel Xeon).", "r²SCAN single point, 19 runs: from 5 s (4 atoms, 324 k-points, light settings) to 45 s (8 atoms, 200 k-points, spin-polarised, light settings) on 4 vCPUs (AMD EPYC), summing to 5.5 min.", "r²SCAN single point, 2 runs (spin-polarised): 27 s (16 atoms, 96 k-points, light settings) and 34 s (8 atoms, 784 k-points) on 16 vCPUs (AMD EPYC).", "r²SCAN relaxation, 3 runs (4 atoms, spin-polarised): from 11 s (100 k-points, 2 steps) to 33 s (288 k-points, 6 steps) on 4 vCPUs (AMD EPYC), summing to 72 s.", "r²SCAN relaxation, 2 runs (spin-polarised): 18 s (4 atoms, 1,568 k-points, 4 steps) and 89 s (8 atoms, 784 k-points, 5 steps) on 16 vCPUs.", "r²SCAN single point with band energies (8 atoms, 784 k-points, bands at 174 k-points, spin-polarised): 32 s on 16 vCPUs (AMD EPYC).", "Together these used 81 vCPU-minutes."]}}